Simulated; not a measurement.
{"formula": "Co5AuS8", "space_group": "F-43m", "property": "magnetic moments under pressure", "method": {"name": "r²SCAN, from cells of slightly less and more volume with the shape and atoms relaxed, at 0 K", "program": "dft", "known_error": "In our tests of r²SCAN on three strongly magnetic metals, the net moment's fall with pressure was within 12% of the measured one in two of them, but three times too small in YFe₂, and in 29 crystals whose d ln m/d ln V was 1 or more, another meta-GGA found no magnetic order in half, and typically differed by a factor of two in the rest."}, "notes": ["The values leave out spin–orbit coupling.", "The remaining notes are on the crystal's structure and ground state.", "Without a U, r²SCAN can turn an insulating sulfide or selenide with moments into a metal, as r²SCAN did GaV₄S₈ in our tests, though most such metals had no gap in HSE06 either.", "r²SCAN can give a metal moments that are too large, or that the real one lacks, and can choose the wrong order."], "caution": "The crystal's structure or ground state is in some doubt; see the notes after the results.", "structure": {"cell": {"a": 9.559}, "sites": [["Au", "4a", 0, 0, 0], ["Co", "4c", 0.25, 0.25, 0.25], ["Co", "16e", 0.6257, 0.6257, 0.6257], ["S", "16e", 0.3865, 0.3865, 0.3865], ["S", "16e", 0.8572, 0.8572, 0.8572]], "relaxed_in": "r²SCAN", "starting_structure": "a guess, made by putting other elements into a known structure and scaling its cell"}, "values": {"log_moment_slope_with_log_volume": 1.5, "hydrostatic_bulk_modulus_GPa": 116}, "ground_state": {"method": "r²SCAN", "program": "dft", "energy_above_hull_meV_per_atom": 40, "magnetic_order": "ferromagnetic"}, "notes_on_the_results": {"notes": ["With 2% less and more volume (steps of 0.02 in ln V), and the shape and atoms relaxed, in the same magnetic order, the pressure changes by +2.43 and −2.22 GPa, which is a bulk modulus of 116 GPa.", "The integral of the spin density's size, which is 0.19 μB per atom, changes by −3.03% when squeezed and by +2.99% when stretched, so d ln m/d ln V is 1.50. The net moment doesn't change.", "The remaining notes are on the crystal's structure and ground state.", "The Co ions lie on a symmetry axis and, by a rough count from the net moment, may have their d level partly filled. Uniform strains that split it led to no clearly lower state, but no run started from a Jahn–Teller distortion that alternates from ion to ion. So r²SCAN could have missed a gap that needs such a distortion, or an order of the orbitals or charges."]}, "run_times": {"this_property": ["r²SCAN relaxation in a fixed cell, 3 runs (14 atoms, 432 k-points, spin-polarised): from 14 s (2 steps) to 18 s (3 steps) on 16 vCPUs (AMD EPYC), summing to 49 s."]}}